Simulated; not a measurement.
{"formula": "VMoMnFeAl", "space_group": "R3m", "property": "altermagnetism and spin splitting", "method": {"name": "r²SCAN", "program": "dft", "known_error": "Its classing of a given order agreed with a second analysis for all 137 antiferromagnets in our tests, so it is as sure as the calculated order and structure."}, "notes": ["In the calculated order, spins are opposed in all of the Mn–V pairs at 2.56 Å and in all of the Fe–Mn pairs at 2.58 Å. The real crystal's pattern can be another.", "The remaining notes are on the crystal's structure and ground state.", "r²SCAN puts the magnetic metals Cr, Fe and Co too low in energy beside many of their compounds, so one that has been made can seem unstable, most of all where that element is among its competing phases.", "r²SCAN can give a metal moments that are too large, or that the real one lacks, and can choose the wrong order."], "structure": {"cell": {"a": 4.234, "c": 13.249}, "sites": [["V", "3a", 0, 0, 0], ["Mo", "3a", 0, 0, 0.4079], ["Mn", "3a", 0, 0, 0.6098], ["Fe", "3a", 0, 0, 0.8047], ["Al", "3a", 0, 0, 0.2022]], "relaxed_in": "r²SCAN", "starting_structure": "a calculated one from the Alexandria database"}, "values": {"is_altermagnet": false, "largest_spin_moment_within_a_sphere_μB": 3.25}, "ground_state": {"method": "r²SCAN", "program": "dft", "energy_above_hull_meV_per_atom": 110, "magnetic_order": "antiferromagnetic"}, "notes_on_the_results": {"notes": ["It isn't an altermagnet, since a translation takes one spin's atoms to the other's, which makes the two spins' bands the same at every k-point. None of the orders that were searched is one."]}}